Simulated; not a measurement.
{"material": "amorphous Si₉₃Ti₇ oxide", "family": "silicate glasses and oxynitrides", "design": {"base": "Si", "second": "Ti", "second_percent": 7, "third": null, "third_percent": 0, "fourth": null, "fourth_percent": 0, "nitrogen": 0}, "nominal_atomic_percent": {"O": 66.67, "Si": 31.0, "Ti": 2.33}, "method": "The learned potential PET-MAD-S 1.6 cooled 6 melts of about 100 atoms (starting temperature 4300 to 4500 K) at 95 to 99 K/ps, with its pressure corrected to DFT's, to 45% of their starting temperature, and then to 300 K in a few ps. r²SCAN+rVV10 then relaxed each glass's atoms and volume at 0 K. Springs kept the hot anions from pairing. So fast a quench leaves more disorder than a real glass has, and the composition may really crystallise or unmix. VASP then calculated the cells in r²SCAN+rVV10 at one k-point, without spin. A cell counts as relaxed if no force is over 0.15 eV/Å. A learned potential proposes how the ions follow a strain or a field, and directions in which it slides are pinned. That can leave one cell's modulus a fifth too high. The moduli are Voigt's averages, an upper bound. Neighbours are counted within 1.32 times the cation's usual distance to its three nearest anions, and their means are over the cations. The mean bond length averages each kind of bond's median. The formation energy is from the elements' crystals and molecules, whose runs had their own cutoff and k-meshes, with no correction. The electrons' responses are plain r²SCAN's. The spectrum is of independent electrons on a finer mesh, with the empty bands raised by HSE06's shift. Tauc's line is fitted where α is 30,000 to 100,000 per cm, and no gap is given where it ends well below the cells' lowest transitions. The index is at 633 nm, from ε∞ in a finite field, with that spectrum's dispersion.", "check_against_measurements": {"summary": "Against measurements on dense films and bulk glasses of oxides and oxynitrides, this method's mean error, and its root-mean-square error in a change, were: density 1% low and 5% (45 cases); Young's modulus 18% low and 21% (29 cases); index 1% high and 3% (34 cases); dielectric constant κ 3% low and 37% (76 cases); Tauc gap 13% low and 23% (31 cases, and 1 with no value). Over amorphous materials of all sorts, they were 1% high and 2% for 50 bond lengths, and 1% high and 13% for 53 coordination numbers. No formation energy or thermal conductivity was compared.", "properties": {"density": {"bar": "met", "least_change_taken_as_resolved": "12%"}, "Young's modulus": {"bar": "missed, with an error in a change of 21% (23% among films), against a bar of 11% and 64% for predicting no change", "least_change_taken_as_resolved": "26%"}, "refractive index": {"bar": "missed, with an error in a change of 4.1% among films, against a bar of 3.5% and 19% for predicting no change", "least_change_taken_as_resolved": "7%"}, "dielectric constant κ": {"bar": "missed, with an error in a change of 37% (45% among films), against a bar of 15% and 90% for predicting no change", "least_change_taken_as_resolved": "57%"}, "Tauc gap": {"bar": "missed, with an error in a change of 23%, against a bar of 9% and 39% for predicting no change", "least_change_taken_as_resolved": "26%"}, "mean bond length": {"bar": "missed, with an error in a change of 2.7% among films, against a bar of 2% and 22% for predicting no change", "least_change_taken_as_resolved": "4%"}, "mean coordination number": {"bar": "missed, with an error in a change of 13% (15% among films), against a bar of 10% and 69% for predicting no change", "least_change_taken_as_resolved": "17%"}}}, "density_g_per_cm3": {"mean": 2.231, "standard_error": 0.052, "cells": 6}, "youngs_modulus_gpa": {"mean": 66.3, "standard_error": 3.046, "cells": 6}, "refractive_index": {"mean": 1.479, "standard_error": 0.014, "cells": 4}, "static_dielectric_constant": {"mean": 3.892, "standard_error": 0.125, "cells": 4}, "mean_coordination": {"mean": 4.03, "standard_error": 0.011, "cells": 6}, "mean_bond_length_angstrom": {"mean": 1.635, "standard_error": 0.001, "cells": 6}, "formation_energy_ev_per_atom": {"mean": -2.991, "standard_error": 0.004, "cells": 6}, "reuss_lower_bound_on_youngs_modulus_gpa": 60.379, "neighbours": {"O": {"Si": {"number": 1.862, "median_distance_angstrom": 1.62}, "Ti": {"number": 0.152, "median_distance_angstrom": 1.823}}, "Si": {"O": {"number": 4.005, "median_distance_angstrom": 1.62}}, "Ti": {"O": {"number": 4.357, "median_distance_angstrom": 1.823}}}, "notes_on_the_results": {"remarks": ["HSE06's highest filled and lowest empty levels at Γ, which may be a defect's, lie 5.53, 5.76, 6.07, 5.29 eV apart in the cells. It puts the six levels on each side of the gap 1.37 eV further apart, on average, than r²SCAN does.", "No Tauc gap is given, since the fitted line ends below the cells' lowest transitions.", "The cells' own indices are 1.473, 1.450, 1.474, 1.517, and those cells' mean density is 2.191 g/cm³."]}, "run_times": ["melt and quench on the learned potential PET-MAD-S 1.6 (with VASP's single points, to correct its pressure), 6 runs (99 to 102 atoms): 4,328 to 8,093 s each on 4 vCPUs (AMD EPYC).", "r²SCAN+rVV10 relaxation in VASP, 6 runs (99 to 102 atoms): 255 to 990 s each on 16 vCPUs (AMD EPYC, Intel Xeon).", "r²SCAN response to a field in VASP, 4 runs (99 to 102 atoms): 1,385 to 2,159 s each on 16 vCPUs (AMD EPYC).", "r²SCAN+rVV10 force constants in VASP, 4 runs (99 to 102 atoms): 479 to 1,034 s each on 16 vCPUs (AMD EPYC, Intel Xeon).", "r²SCAN+rVV10 elastic constants in VASP, 6 runs (99 to 102 atoms): 635 to 1,922 s each on 16 vCPUs (AMD EPYC, Intel Xeon).", "HSE06 levels in VASP, 4 runs (99 to 102 atoms): 116 to 192 s each on 16 vCPUs (AMD EPYC, Intel Xeon).", "r²SCAN optical spectrum in VASP, 4 runs (99 to 102 atoms): 381 to 863 s each on 16 vCPUs (AMD EPYC, Intel Xeon).", "r²SCAN response to a field in VASP (again, by damped steps, as the Born charges had missed their sum rule), 3 runs (99 to 102 atoms): 1,153 to 2,859 s each on 16 vCPUs (AMD EPYC, Intel Xeon)."]}